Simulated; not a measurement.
{"material": "amorphous SiO₂/largely crystalline HfO₂ with an oxide layer of 75% Ta and 25% Sc", "family": "dipole layers between amorphous silica and largely crystalline hafnia", "design": {"dopant": "Sc", "codopant": "Ta", "share": 75}, "added_cations_1e14_per_cm2": {"Sc": 1.81, "Ta": 5.44}, "method": "Learned potentials made this structure. NEP89 quenched the two films, and PET-MAD relaxed them, and then, with every mass set to 25 u, melted the middle of the stack at 5000 K, held it at 3200 K for 4.5 ps, cooled it to 1400 K in 9 ps and then to 100 K, and relaxed it. r²SCAN at 500 eV (PAW, Γ point, dipole correction) then relaxed it for up to 12 steps, towards 0.12 eV/Å. Atoms tagged 0 stayed where the potentials put them, and those tagged 2 moved as one body. The undoped stacks' and crystalline oxides' values were calculated beforehand in the DFT code, with the same PAW files. A threshold shift is the vacuum step of a blank, which is the same stack with a layer of HfO₂, less this stack's.", "check_against_measurements": "This method missed its check: for six elements, differences between mean shifts were 0.32 V off, where 0.25 was allowed and predicting no change gives 0.44. That supports a large change's direction, and not its size. The other quantities are unchecked. Measured with Sc alone, in other stacks: −0.05 V for a whole film of its oxide, with fixed charge taken out (Adachi et al., ECS Transactions 11(4), 157, 2007).", "limits": "There is no silicon channel, gate metal or fixed charge, and the layer was put at the interface by hand. The potentials have no explicit long-range electrostatics. PET-MAD's energies favour large dipoles more than r²SCAN's do, so it probably exaggerates differences between layers. The slab's free faces can set its gap. The melt's height is fixed by an assumed volume for each oxide, which the added thickness mostly repeats.", "note": "This is one small glass. Its step scatters from glass to glass by 0.6 to 1.2 V, depending on the layer, so only the mean of many is a prediction. A state's shares are as the DFT code divides it among the atoms, and another division would give other shares.", "zero_of_the_shifts": "The blank only adds HfO₂ to HfO₂, which should shift nothing, yet its vacuum step lies 0.26 ± 0.05 V from that of the stack with no layer, for an unknown cause. So the zero of these shifts is unsure by about that much, and those from the blank were mostly more negative than the measured ones. This layer's mean shift is negative from the blank and positive from the stack with no layer, so the calculation doesn't show which way it moves a threshold.", "threshold_shift_of_all_cells_V": {"mean": -0.075, "standard_error": 0.071, "cells": 124, "mean_from_the_stack_with_no_layer": 0.193}, "r2SCAN": {"vacuum_step_hafnia_less_silica_eV": -1.72, "slab_gap_eV": 3.655, "highest_filled_state_shares": {"Si": 0.03, "O": 0.95, "Hf": 0.0, "Ta": 0.0, "Sc": 0.02}, "lowest_empty_state_shares": {"Si": 0.01, "O": 0.33, "Hf": 0.06, "Ta": 0.58, "Sc": 0.02}, "threshold_shift_V": 0.119, "largest_force_left_eV_per_angstrom": 0.306, "dopants": {"Sc": {"effective_coordination_number": 4.09, "oxygen_bond_angstrom": 2.021, "share_of_its_oxygens_on_Si": 0.6, "share_of_its_oxygens_on_Hf": 0.3}, "Ta": {"effective_coordination_number": 5.04, "oxygen_bond_angstrom": 1.933, "share_of_its_oxygens_on_Si": 0.23, "share_of_its_oxygens_on_Hf": 0.5}}, "Si_O_Si_bridges": 42, "oxygens_on_one_Si": 12, "O_O_bonds": 0}, "structure_from_the_learned_potentials": {"cell_angstrom": [10.5, 10.5, 29.0], "elements": "Si Si Si Si O Si O O O O O O O O Si O Si O O O O Si Si O Si O Si Si O Si O Si O O Si O O Si Si O Si O O O Si O Si O O O O O O O O Si O O O Si O O O O O O Si O O O Si O O O O Hf Hf Hf O O Hf O Hf O Hf O O Hf O O Hf Hf O O Hf Hf O O Hf Hf O O O O Hf O O Hf O Hf O O Hf O O O O O O O Hf O O O O Hf Hf O O O O O Hf Hf O O O O O O O O Hf Hf Ta O O Ta O O O O O O O O O Ta O Sc O Ta Ta Ta O O O Sc O O", "tags": "10110101010010101001100110010000001010010001110011011111001011010101111012222222211112211112212111111122111221212121221211121121221112221212222211111111111111111111111111", "positions_angstrom": [[5.311, 10.396, 11.561], [0.029, 0.477, 6.048], [3.557, 2.011, 11.408], [1.412, 1.002, 9.678], [0.359, 4.674, 5.409], [9.534, 2.636, 10.815], [9.82, 3.483, 7.431], [8.937, 1.307, 11.561], [0.684, 6.24, 7.619], [6.931, 10.24, 11.866], [0.181, 1.954, 5.397], [3.672, 9.9, 7.7], [9.786, 7.545, 9.893], [10.15, 7.222, 5.42], [4.229, 4.194, 9.276], [7.643, 7.976, 5.498], [10.267, 6.227, 8.992], [6.54, 6.491, 7.296], [8.519, 3.264, 5.128], [5.002, 10.192, 10.014], [10.014, 6.49, 12.298], [5.299, 6.483, 8.308], [2.772, 0.63, 7.099], [1.801, 2.482, 15.229], [8.413, 10.346, 11.13], [7.267, 3.893, 7.35], [9.726, 9.904, 8.569], [1.629, 6.119, 16.481], [4.418, 3.445, 7.8], [9.18, 8.419, 5.925], [9.658, 9.838, 5.249], [4.358, 3.107, 6.229], [4.987, 6.878, 5.217], [2.139, 1.494, 8.327], [0.26, 5.133, 11.777], [1.559, 10.446, 6.257], [4.591, 9.397, 12.61], [0.732, 6.16, 5.989], [6.57, 6.749, 5.708], [5.298, 7.995, 8.848], [3.713, 6.039, 5.88], [9.44, 8.628, 7.544], [3.912, 6.239, 7.484], [4.242, 2.936, 10.296], [4.143, 9.114, 9.098], [1.108, 7.482, 15.773], [8.556, 4.02, 8.305], [9.779, 0.637, 7.493], [4.869, 1.336, 12.092], [7.588, 7.004, 11.604], [2.232, 6.563, 5.487], [0.412, 2.18, 10.127], [5.526, 5.24, 9.323], [9.147, 9.088, 11.864], [8.492, 3.165, 9.688], [6.442, 6.634, 12.744], [7.074, 5.351, 5.057], [8.817, 5.601, 8.628], [9.84, 3.791, 11.91], [9.993, 3.36, 5.82], [0.498, 5.353, 10.171], [2.59, 0.841, 10.771], [3.708, 4.437, 5.532], [0.577, 10.102, 9.461], [3.584, 1.677, 6.14], [1.6, 4.974, 12.671], [7.146, 3.866, 5.726], [3.09, 5.162, 9.866], [3.047, 8.338, 9.968], [8.435, 10.126, 9.543], [9.12, 7.504, 11.4], [5.812, 2.971, 5.496], [2.364, 5.228, 15.361], [0.658, 6.754, 23.89], [7.661, 6.754, 23.883], [4.161, 0.135, 22.412], [5.91, 2.799, 23.513], [7.66, 0.137, 22.414], [5.91, 4.27, 22.12], [9.412, 6.798, 21.927], [9.409, 2.799, 23.519], [5.61, 0.33, 18.21], [4.055, 9.669, 18.683], [6.404, 10.025, 15.585], [0.634, 9.785, 18.695], [5.912, 6.798, 21.927], [9.411, 4.27, 22.128], [0.383, 4.35, 18.703], [5.568, 6.078, 15.914], [0.56, 2.898, 20.153], [9.486, 7.203, 19.797], [7.661, 5.385, 22.41], [7.656, 3.947, 23.94], [0.776, 5.753, 20.15], [0.661, 5.387, 22.415], [4.069, 4.417, 18.299], [7.594, 3.09, 20.031], [7.578, 7.624, 20.018], [5.787, 1.33, 16.393], [2.38, 1.954, 19.826], [2.237, 3.5, 18.369], [9.521, 0.396, 18.457], [2.407, 1.55, 21.93], [2.409, 9.523, 22.129], [9.298, 1.722, 19.824], [0.696, 8.294, 20.21], [2.378, 8.622, 18.316], [0.658, 0.137, 22.415], [5.912, 1.547, 21.93], [5.757, 7.012, 19.718], [2.406, 6.801, 21.932], [0.82, 0.46, 20.331], [4.16, 5.386, 22.411], [6.116, 5.236, 18.713], [4.162, 6.752, 23.885], [4.171, 8.261, 20.13], [9.409, 9.521, 22.124], [4.161, 3.944, 23.938], [4.059, 0.442, 20.271], [5.911, 9.519, 22.123], [6.065, 1.632, 19.766], [7.629, 0.479, 20.354], [2.651, 6.084, 17.844], [0.66, 1.504, 23.89], [9.859, 8.218, 18.078], [9.88, 8.449, 16.063], [2.41, 2.799, 23.515], [9.41, 3.079, 18.142], [7.659, 9.196, 23.94], [0.657, 9.197, 23.941], [4.181, 8.249, 15.28], [4.345, 2.902, 19.605], [2.39, 7.145, 19.782], [2.409, 8.049, 23.517], [4.161, 9.194, 23.939], [0.66, 3.947, 23.943], [6.592, 7.834, 13.899], [7.66, 1.504, 23.889], [0.629, 10.113, 16.534], [4.159, 1.502, 23.884], [2.41, 4.272, 22.126], [9.41, 1.55, 21.933], [5.911, 8.047, 23.513], [9.409, 8.048, 23.513], [7.709, 4.085, 18.217], [2.139, 10.255, 14.369], [6.76, 5.25, 13.573], [6.052, 4.286, 15.098], [4.339, 4.09, 14.028], [0.315, 5.351, 16.985], [9.234, 9.547, 14.593], [8.945, 5.406, 19.055], [5.436, 8.112, 17.902], [7.544, 4.472, 16.388], [2.316, 0.712, 18.146], [5.003, 6.61, 12.057], [2.403, 7.586, 12.824], [6.055, 7.845, 16.056], [7.907, 7.736, 16.248], [7.482, 9.64, 13.974], [4.008, 5.695, 20.125], [3.258, 8.827, 13.807], [2.534, 3.889, 14.016], [2.062, 0.783, 15.987], [2.655, 2.622, 12.57], [3.904, 0.658, 16.139], [6.522, 2.452, 14.888], [3.272, 6.711, 11.114], [6.78, 2.378, 17.87], [4.823, 3.547, 16.632]]}, "structure_after_r2SCAN": {"cell_angstrom": [10.5, 10.5, 29.0], "elements": "Si Si Si Si O Si O O O O O O O O Si O Si O O O O Si Si O Si O Si Si O Si O Si O O Si O O Si Si O Si O O O Si O Si O O O O O O O O Si O O O Si O O O O O O Si O O O Si O O O O Hf Hf Hf O O Hf O Hf O Hf O O Hf O O Hf Hf O O Hf Hf O O Hf Hf O O O O Hf O O Hf O Hf O O Hf O O O O O O O Hf O O O O Hf Hf O O O O O Hf Hf O O O O O O O O Hf Hf Ta O O Ta O O O O O O O O O Ta O Sc O Ta Ta Ta O O O Sc O O", "tags": "10110101010010101001100110010000001010010001110011011111001011010101111012222222211112211112212111111122111221212121221211121121221112221212222211111111111111111111111111", "positions_angstrom": [[5.216, 10.358, 11.591], [0.029, 0.477, 6.048], [3.551, 2.028, 11.372], [1.384, 1.021, 9.672], [0.359, 4.674, 5.409], [9.486, 2.624, 10.803], [9.82, 3.483, 7.431], [8.872, 1.296, 11.533], [0.684, 6.24, 7.619], [6.845, 10.242, 11.848], [0.181, 1.954, 5.397], [3.672, 9.9, 7.7], [9.792, 7.593, 9.836], [10.15, 7.222, 5.42], [4.235, 4.172, 9.268], [7.643, 7.976, 5.498], [10.259, 6.249, 8.968], [6.54, 6.491, 7.296], [8.519, 3.264, 5.128], [4.941, 10.196, 10.02], [9.801, 6.49, 12.245], [5.299, 6.483, 8.308], [2.772, 0.63, 7.099], [1.912, 2.688, 15.106], [8.294, 10.361, 11.086], [7.267, 3.893, 7.35], [9.726, 9.904, 8.569], [1.98, 6.595, 16.165], [4.418, 3.445, 7.8], [9.18, 8.419, 5.925], [9.658, 9.838, 5.249], [4.358, 3.107, 6.229], [4.987, 6.878, 5.217], [2.139, 1.494, 8.327], [0.138, 5.171, 11.758], [1.559, 10.446, 6.257], [4.408, 9.334, 12.517], [0.732, 6.16, 5.989], [6.57, 6.749, 5.708], [5.286, 7.992, 8.859], [3.713, 6.039, 5.88], [9.44, 8.628, 7.544], [3.912, 6.239, 7.484], [4.318, 2.905, 10.276], [4.126, 9.112, 9.081], [1.669, 7.957, 15.292], [8.556, 4.02, 8.305], [9.779, 0.637, 7.493], [4.778, 1.302, 12.142], [7.46, 7.051, 11.267], [2.232, 6.563, 5.487], [0.364, 2.19, 10.103], [5.505, 5.241, 9.324], [9.013, 9.076, 11.834], [8.451, 3.165, 9.678], [6.349, 6.703, 12.446], [7.074, 5.351, 5.057], [8.817, 5.601, 8.628], [9.781, 3.793, 11.888], [9.993, 3.36, 5.82], [0.477, 5.406, 10.177], [2.542, 0.876, 10.78], [3.708, 4.437, 5.532], [0.56, 10.113, 9.474], [3.584, 1.677, 6.14], [1.472, 5.091, 12.659], [7.146, 3.866, 5.726], [3.035, 5.076, 9.813], [2.954, 8.332, 9.83], [8.401, 10.125, 9.507], [9.006, 7.518, 11.27], [5.812, 2.971, 5.496], [2.516, 5.442, 15.2], [0.757, 7.221, 23.539], [7.76, 7.22, 23.532], [4.26, 0.602, 22.061], [6.009, 3.266, 23.162], [7.759, 0.603, 22.063], [6.009, 4.737, 21.769], [9.512, 7.265, 21.576], [9.508, 3.266, 23.168], [5.87, 0.58, 17.976], [4.155, 10.106, 18.301], [6.538, 10.188, 15.253], [0.694, 10.201, 18.396], [6.011, 7.264, 21.576], [9.51, 4.737, 21.778], [0.5, 4.804, 18.285], [5.636, 6.188, 15.692], [0.664, 3.414, 19.777], [9.596, 7.564, 19.445], [7.76, 5.851, 22.058], [7.755, 4.414, 23.589], [0.876, 6.182, 19.773], [0.76, 5.853, 22.064], [4.239, 4.782, 17.877], [7.721, 3.512, 19.652], [7.682, 7.878, 19.703], [5.956, 1.434, 16.096], [2.482, 2.422, 19.472], [2.351, 3.972, 17.995], [9.646, 0.865, 18.077], [2.506, 2.017, 21.579], [2.508, 9.99, 21.778], [9.44, 2.167, 19.463], [0.78, 8.713, 19.873], [2.462, 9.031, 17.994], [0.757, 0.604, 22.064], [6.011, 2.014, 21.578], [5.838, 7.378, 19.355], [2.506, 7.268, 21.58], [0.877, 0.946, 19.995], [4.259, 5.852, 22.06], [6.234, 5.585, 18.338], [4.261, 7.218, 23.534], [4.295, 8.689, 19.75], [9.508, 9.988, 21.772], [4.26, 4.411, 23.587], [4.136, 0.877, 19.891], [6.01, 9.986, 21.772], [6.198, 2.026, 19.417], [7.774, 0.92, 20.014], [2.955, 6.541, 17.509], [0.759, 1.971, 23.539], [9.849, 8.675, 17.766], [10.142, 8.496, 15.803], [2.509, 3.265, 23.164], [9.575, 3.512, 17.728], [7.758, 9.662, 23.589], [0.756, 9.663, 23.59], [4.303, 8.347, 15.024], [4.459, 3.308, 19.228], [2.524, 7.582, 19.456], [2.508, 8.516, 23.166], [4.26, 9.66, 23.588], [0.76, 4.414, 23.592], [6.564, 7.883, 13.59], [7.76, 1.971, 23.538], [0.797, 10.309, 16.263], [4.258, 1.969, 23.533], [2.509, 4.738, 21.775], [9.509, 2.017, 21.582], [6.01, 8.514, 23.162], [9.508, 8.515, 23.162], [7.822, 4.427, 17.828], [2.298, 10.517, 14.096], [6.763, 5.322, 13.234], [6.117, 4.398, 14.777], [4.384, 4.251, 13.756], [0.485, 6.264, 16.732], [9.65, 9.665, 14.379], [9.068, 5.805, 18.596], [5.575, 8.399, 17.533], [7.663, 4.704, 15.985], [2.35, 1.138, 17.855], [4.875, 6.643, 11.86], [2.218, 7.665, 12.573], [6.083, 7.97, 15.708], [8.05, 8.035, 15.652], [7.832, 9.477, 13.893], [4.131, 6.109, 19.81], [3.038, 8.8, 13.712], [2.579, 4.045, 13.865], [2.208, 0.952, 15.75], [2.628, 2.794, 12.427], [4.053, 0.646, 16.092], [6.613, 2.596, 14.606], [3.119, 6.717, 10.964], [6.937, 2.67, 17.519], [4.89, 3.681, 16.316]]}, "run_times": ["melt and quench of 2 cells with the learned potential PET-MAD, 64 runs (170 atoms): 2,195 to 5,505 s each on 4 vCPUs (AMD EPYC, Intel Xeon).", "r²SCAN relaxation, 126 runs (170 atoms): 146 to 971 s each on 16 vCPUs (AMD EPYC, Intel Xeon).", "HSE06 single point, 4 runs (170 atoms): 446 to 531 s each on 16 vCPUs (AMD EPYC)."]}